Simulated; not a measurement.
{"step": "CHC* → CH* + C*", "face": "TiSi(210)", "about": "Part of a network of reactions for the thermal atomic layer deposition of TiSi on itself. The slab was cut from the crystal at rev-vdW-DF2's lattice (a = 6.520, b = 3.632, c = 4.994 Å), and is 8.2 Å thick, with its lowest 56% of atoms held and Si outermost. In rev-vdW-DF2 it had the lowest surface energy of 38 endings of 9 low-index faces that aren't polar, each in its smallest cell, at chemical potentials midway between those of the film's equilibria with its two neighbouring solids. In rev-vdW-DF2's tests of this slab with Cl, CO and an adatom, a finer k-mesh than the energies' moved an energy of adsorption by up to 0.005 eV (0.3%), a wider cell (where the site was the same) by 0.006 eV (0.4%), and more held layers by 0.03 eV (1.6%), where the percentages are of those energies' mean size.", "method": "Plane-wave PAW DFT in our DFT code. rev-vdW-DF2 made the structures and vibrations, from starts that learned potentials proposed, and r²SCAN+rVV10, optB88-vdW and RPBE are single points on those structures. optB88-vdW is close kin to rev-vdW-DF2, so their agreement shows little, and RPBE has no dispersion, so it binds large fragments too weakly. A star marks what is adsorbed. Each fragment is alone in its cell on a clean face, where a film that grows is crowded and rough. Energies are electronic, with no zero-point energy unless they say so. The slab is Ti32Si32, with its lowest 36 atoms held, in a cell of 0.97 nm² by 22.5 Å, with a dipole correction. Its k-mesh is 2×2 shifted for structures and 3×3 shifted for energies, which are extrapolated from a Gaussian smearing of 0.2 eV. Each energy had a search for lower electronic states. rev-vdW-DF2's also tested for a magnet, and the other methods have spin only where it found one. Wavenumbers are with the slab held still, so by the reduced mass the stretch of a bond to one of its atoms is too low, by up to about half where that atom is much the lighter. Reactants and products are each at their lowest found, and apart, from runs that aren't among those timed here. Atoms count as bonded within 1.22 times the sum of their covalent radii plus 0.1 Å, and hollows of different stacking aren't told apart.", "search": "The learned potential PET-MAD began 18 scans and 40 guesses with the bonds half made, and refined the lowest, which it also tried at 24 other places. Another learned potential climbed from 32 copies of the lowest tops. DFT tried 1 of the lowest paths, and a lower one may exist. Moves between sites and conformers are taken to be faster than the step. One calculator jumped between all these structures, which is the likely cause of any warning on its trajectory's energy.", "known_errors": ["Against 15 barriers of small molecules on Ru, Rh, Ir and NiAl, derived from measurements (three are those of functionals that match molecular beams, one of them RPBE), the mean absolute error was 0.41 eV (46% of the mean size) in rev-vdW-DF2, 0.50 (55%) in r²SCAN+rVV10, 0.35 (39%) in optB88-vdW and 0.16 (18%) in RPBE. On average rev-vdW-DF2 put the 7 from the gas 0.56 eV (77%) too low, the 5 splittings on the surface 0.29 eV (31%) too low and the 3 recombinations 0.28 eV (22%) too high. In rev-vdW-DF2, 29 differences between them of over 0.2 eV (0.87 on average) were 58% off, and 86% had the right sign. So rev-vdW-DF2 missed our pass mark (0.2 eV and 25%, with differences under 50% off and 85% right in sign). RPBE met it. Trends between faces are barely tested. No measured case had a halogen, a precursor or a large ligand, or was on Mo or a silicide.", "A random 162 steps were searched again on PET-MAD alone, about three times as hard and from another seed. In rev-vdW-DF2 its top was over 0.1 eV lower (about 14% of a typical barrier) in 24, and that much higher in 11. Only 10 of the lower ones were converged saddles that lead to the products, and those were at most 0.5 eV lower.", "As a test of the program alone, VASP made r²SCAN+rVV10 single points on the same structures for 1099 steps of smaller fragments without spin. Its barriers differed from our DFT code's by a mean 0.004 eV (0.6% of their mean size), and by at most 0.03."], "outcome": "The top is a saddle that was converged on DFT's forces, with a negative curvature along its mode. DFT relaxations from its two sides gave the structures before and after it. Those could stop at 0.05 eV/Å, so either may be a shelf and no true minimum.", "top_above_the_reactants_eV": {"rev-vdW-DF2": 1.08, "r²SCAN+rVV10": 1.3, "optB88-vdW": 0.99, "RPBE": 1.21, "range": "0.31 eV, 27% of their mean size (0.31 eV without RPBE)"}, "reaction_energy_eV": {"rev-vdW-DF2": 0.58, "r²SCAN+rVV10": 0.63, "optB88-vdW": 0.47, "RPBE": 0.68, "range": "0.21 eV, 36% of their mean size (0.16 eV without RPBE)", "signs": "agree"}, "rates": {"about": "By transition-state theory, at kT/h over the highest in free energy of the top and the two sides, with no tunnelling, diffusion or count of equivalent paths. Where two fragments meet, a constant is per site, and is to be multiplied by both coverages. The adsorbate's atoms vibrate harmonically on a rigid slab, with imaginary modes and those under 50 cm⁻¹ raised to that, which understates the entropy of what is loosely bound.", "°C": [200, 300, 400], "forward": {"rev-vdW-DF2_zero_point_change_to_the_top_eV": -0.11, "rev-vdW-DF2_prefactor_over_the_top_at_300_°C_per_s": "1.1e+13", "log10_rate_constant_per_s": {"rev-vdW-DF2": [2.7, 4.5, 5.9], "r²SCAN+rVV10": [0.2, 2.5, 4.2], "optB88-vdW": [3.6, 5.3, 6.5], "RPBE": [1.2, 3.4, 4.9], "range": [3.4, 2.8, 2.3], "range_without_RPBE": [3.4, 2.8, 2.3]}}, "backward": {"rev-vdW-DF2_zero_point_change_to_the_top_eV": -0.04, "rev-vdW-DF2_prefactor_over_the_top_at_300_°C_per_s": "7.6e+12", "log10_rate_constant_per_s": {"rev-vdW-DF2": [7.9, 8.8, 9.5], "r²SCAN+rVV10": [6.1, 7.3, 8.2], "optB88-vdW": [7.7, 8.7, 9.3], "RPBE": [7.6, 8.6, 9.2], "range": [1.8, 1.5, 1.3], "range_without_RPBE": [1.8, 1.5, 1.3]}}}, "in_rev-vdW-DF2": {"apart": {"CHC*": "C to 1 Si and 2 Ti (×2)", "CH*": "C to 1 Si and 2 Ti", "C*": "C to 1 Si and 4 Ti"}, "along_the_path": {"before": {"eV_against_the_top_on_the_structures_mesh": -0.64, "parting_C1–C2_Å": 1.55, "bonded": "C to 2 Si and 4 Ti; C to 1 Si and 2 Ti"}, "top": {"eV_against_the_top_on_the_structures_mesh": 0.0, "parting_C1–C2_Å": 2.27, "bonded": "C to 2 Si and 4 Ti; C to 1 Si and 2 Ti"}, "after": {"eV_against_the_top_on_the_structures_mesh": -0.55, "parting_C1–C2_Å": 2.85, "bonded": "C to 1 Si and 4 Ti; C to 1 Si and 2 Ti"}}, "at_the_top": {"bonds_to_the_slab_Å": {"C1–Si(s)": [1.94, 2.07], "C1–Ti(s)": [2.05, 2.21, 2.29, 2.53], "C2–Si(s)": [1.89], "C2–Ti(s)": [2.07, 2.27]}, "own_bonds_Å": {"C2–H3": 1.11}, "bader_charge_e": -3.16, "bader_charges_e": {"C1": -1.92, "C2": -1.29, "H3": 0.05}, "work_function_eV": {"clean": 4.59, "with_it": 4.67}, "d_band_centre_of_the_bonded_atoms_when_clean_eV": 1.05, "largest_move_of_a_slab_atom_Å": 1.35, "wavenumbers_cm-1": "223i 261 397 410 491 539 648 717 2897", "structure_Å": "C1 0.00 0.00 -0.63; C2 -1.56 0.50 0.95; H3 -1.62 1.41 1.59; Ti(s) -0.23 0.11 -2.67; Si(s) 0.61 1.98 -0.72; Ti(s) 0.27 -2.27 -0.79; Ti(s) 2.20 -0.03 -0.40; Ti(s) -2.35 -0.90 -0.34; Si(s) -0.09 -0.67 1.19; Ti(s) -1.97 1.93 -0.76"}}, "notes_on_the_results": {"doubts": ["C* moves an atom of the slab by 1.02 Å, so it doesn't simply lie on the face as that was cut.", "The top moves an atom of the slab by 1.35 Å, so it doesn't simply lie on the face as that was cut."]}, "run_times": ["a search for a fragment's poses with the learned potential PET-MAD (67 atoms): 104 s on 16 vCPUs (Intel Xeon).", "a search for a step's saddles with the learned potential PET-MAD (67 atoms): 247 s on 16 vCPUs (AMD EPYC).", "rev-vdW-DF2 search for a saddle and its ends in our DFT code, with the learned potential PET-MAD choosing the steps (67 atoms): 584 s on 16 vCPUs (Intel Xeon).", "rev-vdW-DF2 relaxation of a slab in our DFT code (64 atoms): 52 s on 16 vCPUs (Intel Xeon).", "rev-vdW-DF2 single point on a slab in our DFT code, with a search for lower electronic states, 3 runs (64 to 67 atoms): 15 to 288 s each on 16 vCPUs (AMD EPYC, Intel Xeon).", "r²SCAN+rVV10 single point on a slab in our DFT code, with a search for lower electronic states, 2 runs (64 to 67 atoms): 128 to 273 s each on 16 vCPUs (AMD EPYC, Intel Xeon).", "optB88-vdW single point on a slab in our DFT code, with a search for lower electronic states, 2 runs (64 to 67 atoms): 37 to 66 s each on 16 vCPUs (AMD EPYC, Intel Xeon).", "RPBE single point on a slab in our DFT code, with a search for lower electronic states, 2 runs (64 to 67 atoms): 16 to 58 s each on 16 vCPUs (AMD EPYC, Intel Xeon).", "searches for saddles and their ends with a learned potential, and not DFT (67 atoms): 24 s on one shared H100.", "rev-vdW-DF2 force constants of an adsorbate by finite differences in our DFT code (67 atoms): 615 s on 16 vCPUs (Intel Xeon)."]}